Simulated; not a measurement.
{"formula": "Li2CO3", "space_group": "C2/c", "property": "the electronic and static permittivities, Born charges and optical vibrations at Γ", "method": {"name": "the dielectric response, starting from the crystal as relaxed in LDA", "program": "our DFT code", "run_in": "LDA", "as_run": ["Our DFT code calculated the response to a field and the vibrations at Γ by perturbation theory in LDA, for the relaxed crystal."], "by_quantity": ["birefringence: LDA, of the electrons alone, at long wavelengths; in size", "refractive index: LDA, of the electrons alone, at long wavelengths"], "in_general": "Perturbation theory gives the electronic permittivity and, except in most magnets, the Born charges. Where it can't take the ground state's functional, another stands in. Harmonic vibrations give the ions' part. Against measurements, r²SCAN's electronic permittivity was typically 5% off (HSE06's 2%), at worst 31% high or 66% low, and the top frequency 3%. Across 120 crystals, r²SCAN's static permittivity was typically 4% off below 20, and 21% above. Our DFT code gives the electrons' response and force constants. A repeat uses VASP. Our own scripts take slopes where runs give only forces or Berry phases, impose symmetry and sum rules, find the modes, and apply Gonze and Lee's formulas."}, "notes": ["Our DFT code calculated the response to a field and the vibrations at Γ by perturbation theory in LDA, for the relaxed crystal."], "values": {"electronic_permittivity": 2.52, "static_permittivity": 5.5, "refractive_index": 1.588, "birefringence": 0.148, "lowest_optical_vibration_at_Γ_in_cm⁻¹": 97, "highest_vibration_at_Γ_without_the_longitudinal_shift_in_cm⁻¹": 1507, "highest_vibration_at_Γ_with_the_longitudinal_shift_in_cm⁻¹": 1639}, "structure": {"cell": {"a": 8.302, "b": 4.915, "c": 5.907, "beta": 116.07}, "sites": [["Li", "8f", 0.1943, 0.0582, 0.3276], ["C", "4e", 0, 0.57, 0.25], ["O", "4e", 0, 0.8281, 0.25], ["O", "8f", 0.147, 0.4379, 0.3085]], "relaxed_in": "LDA", "starting_structure": "a measured one from the Crystallography Open Database"}, "notes_on_the_results": {"notes": ["Electronic permittivity ε∞, with the ions held: 2.68 along b, and from 2.22 to 2.67 in the plane of a and c, with a mean of 2.52. Well below the gap and above the vibrations, the mean gives a refractive index of 1.588, and the birefringence is 0.148.", "Born charges in e, as means over directions: Li +1.05, C +2.10 (principal values +0.54, +2.85 and +2.90), O1 −1.37 (principal values −2.28, −1.12 and −0.72), O2 −1.41 (principal values −2.32, −1.03 and −0.88).", "Static permittivity, with the ions free and the cell held: 4.88 along b, and from 4.90 to 6.86 in the plane of a and c, with a mean of 5.55. Of the 3.02 that the ions add to the mean, 0.77 comes from the vibration at 132 cm⁻¹ (kinetic energy 86% O and 14% Li), 0.67 from that at 369 cm⁻¹ (66% Li and 31% O) and 0.38 from that at 534 cm⁻¹ (81% Li and 16% O). The polar vibrations' mean frequency, weighted by what each adds and taken over inverse squares, is 234 cm⁻¹.", "Optical vibrations at Γ, without the longitudinal shift, run from 97 to 1507 cm⁻¹, and number 33. The lowest one's kinetic energy is 83% O and 10% C, and the highest one's 72% C and 28% O. With the field that a long polar wave brings, the highest frequency in any direction is 1639 cm⁻¹."]}, "run_times": {"this_calculation": ["Our DFT code, LDA DFPT Γ-point phonons, permittivity and Born charges with their ground state (12 atoms, 80 k-points): 53 s on 16 vCPUs (AMD EPYC)."]}}